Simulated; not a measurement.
{"formula": "Sc11Nb3O24", "space_group": "P1", "property": "point defect", "of": {"defect": "Mg on Sc's site", "site": ["Sc", "1a", 0.3013, 0.6387, 0.8267]}, "method": {"name": "r²SCAN supercell at one k-point, searched from several starting structures in PBEsol, relaxed in VASP, given its energies by single points in our DFT code, corrected for its size, and set against HSE06's band edges", "program": "VASP 6.6.1 for the supercells' structures, with our DFT code for their energies, our DFT code for the band edges and the permittivity, and pydefect 0.10.1 for the correction", "known_error": "Twenty-four acceptors' levels were 0.26 eV from measured ones on average, and mostly too deep; formation energies were 0.5 eV off for Schottky and Frenkel pairs, nearly all in halides, and a like calculation of neutral oxygen vacancies was 0.8 eV off. All those tests but the oxygen vacancies' had VASP's energies for the supercells, and not our DFT code's. The cells weren't relaxed again in our DFT code, which would usually change the energies only slightly."}, "notes": ["Charges from +1 to −1 were calculated, in a supercell of 228 atoms whose images lie 9.3 Å apart. There, at one mean-value k-point, away from Γ, VASP relaxed eleven defect structures with PBEsol, and then, with r²SCAN, the best at each charge that the defect held. A relaxation stops, often at its first step in the second functional, once it is predicted to gain under 4 meV more in the first or 8 meV in the second, and that gain is counted. One that runs out of steps may have up to 50 meV left. The size correction (after Kumagai and Oba) uses a static permittivity of 24 to 32 by axis. Of three sites it is on the one that is lowest at a charge of −1, by 0.21 and 0.32 eV in PBEsol. Its other charges were started only there, and on another site its levels may differ. Of the 22 sites that Sc has, only three were calculated.", "This Mg has no valence electron left to give once the defect's charge is −1, so at +1 the further holes are on the host's atoms. Only the nearest neighbours are listed, so longer bonds may be left out. In such a compound of Nb, HSE06's gap may be too wide as well as too narrow, and the levels' depths err with it. The edges' error also passes into the formation energies of charged states, and of those with a shallow or localised carrier.", "The remaining notes are on the crystal's structure and ground state.", "In a wide-gap oxide of Ti, V, Nb, Ta, Mo or W, the gap in r²SCAN is typically 0 to 15% below the measured edge of absorption, by our tests."], "caution": "Some of these results are doubtful; see the notes after them.", "structure": {"cell": {"a": 6.071, "b": 6.115, "c": 23.563, "alpha": 92.93, "beta": 92.93, "gamma": 99.26}, "sites": [["Sc", "1a", 0, 0, 0], ["Sc", "1a", 0.0055, 0.8263, 0.1546], ["Sc", "1a", 0.0232, 0.6618, 0.3032], ["Sc", "1a", 0.0427, 0.3941, 0.5692], ["Sc", "1a", 0.0479, 0.1536, 0.8674], ["Sc", "1a", 0.2276, 0.7498, 0.687], ["Sc", "1a", 0.234, 0.5146, 0.9823], ["Sc", "1a", 0.2733, 0.8998, 0.5533], ["Sc", "1a", 0.2733, 0.4138, 0.1175], ["Sc", "1a", 0.3013, 0.6387, 0.8267], ["Sc", "1a", 0.477, 0.0064, 0.9364], ["Sc", "1a", 0.4869, 0.7766, 0.2312], ["Sc", "1a", 0.5118, 0.5088, 0.4986], ["Sc", "1a", 0.5145, 0.1569, 0.8043], ["Sc", "1a", 0.5517, 0.6571, 0.3664], ["Sc", "1a", 0.7315, 0.2608, 0.1857], ["Sc", "1a", 0.7381, 0.0229, 0.4815], ["Sc", "1a", 0.7719, 0.4114, 0.0548], ["Sc", "1a", 0.8048, 0.1451, 0.326], ["Sc", "1a", 0.8108, 0.91, 0.6149], ["Sc", "1a", 0.9805, 0.5099, 0.4354], ["Sc", "1a", 0.9827, 0.2716, 0.7312], ["Nb", "1a", 0.2561, 0.2452, 0.2491], ["Nb", "1a", 0.2724, 0.0849, 0.404], ["Nb", "1a", 0.5113, 0.3189, 0.6517], ["Nb", "1a", 0.5437, 0.8928, 0.0755], ["Nb", "1a", 0.7535, 0.7491, 0.7492], ["Nb", "1a", 0.7675, 0.5817, 0.9041], ["O", "1a", 0.0245, 0.6197, 0.7584], ["O", "1a", 0.0499, 0.5076, 0.8791], ["O", "1a", 0.0536, 0.7042, 0.608], ["O", "1a", 0.0845, 0.3039, 0.0453], ["O", "1a", 0.1282, 0.1694, 0.172], ["O", "1a", 0.1532, 0.1177, 0.3217], ["O", "1a", 0.1628, 0.7614, 0.3865], ["O", "1a", 0.1593, 0.8335, 0.2342], ["O", "1a", 0.1938, 0.6028, 0.5061], ["O", "1a", 0.2252, 0.2024, 0.946], ["O", "1a", 0.2327, 0.407, 0.6796], ["O", "1a", 0.2357, 0.3003, 0.7982], ["O", "1a", 0.2945, 0.865, 0.0103], ["O", "1a", 0.2966, 0.9541, 0.8564], ["O", "1a", 0.3054, 0.7625, 0.1238], ["O", "1a", 0.3386, 0.536, 0.2941], ["O", "1a", 0.3734, 0.4078, 0.4135], ["O", "1a", 0.388, 0.0683, 0.4811], ["O", "1a", 0.4028, 0.0089, 0.6422], ["O", "1a", 0.4027, 0.3687, 0.5769], ["O", "1a", 0.4438, 0.8414, 0.7572], ["O", "1a", 0.4663, 0.6496, 0.9218], ["O", "1a", 0.4731, 0.4564, 0.1962], ["O", "1a", 0.4883, 0.555, 0.0481], ["O", "1a", 0.5304, 0.1952, 0.1043], ["O", "1a", 0.5327, 0.1291, 0.2585], ["O", "1a", 0.5559, 0.0115, 0.3788], ["O", "1a", 0.5919, 0.8156, 0.5481], ["O", "1a", 0.6299, 0.6677, 0.6707], ["O", "1a", 0.6456, 0.3273, 0.7331], ["O", "1a", 0.6525, 0.6142, 0.822], ["O", "1a", 0.6539, 0.2591, 0.8876], ["O", "1a", 0.6823, 0.0989, 0.0081], ["O", "1a", 0.6976, 0.9175, 0.1693], ["O", "1a", 0.7291, 0.71, 0.446], ["O", "1a", 0.7413, 0.8057, 0.296], ["O", "1a", 0.791, 0.3635, 0.505], ["O", "1a", 0.8019, 0.4606, 0.3561], ["O", "1a", 0.8102, 0.2613, 0.632], ["O", "1a", 0.8316, 0.0376, 0.7946], ["O", "1a", 0.852, 0.8461, 0.0719], ["O", "1a", 0.8632, 0.9067, 0.9145], ["O", "1a", 0.8897, 0.568, 0.9808], ["O", "1a", 0.9134, 0.488, 0.1365], ["O", "1a", 0.9455, 0.3479, 0.2563], ["O", "1a", 0.9725, 0.1528, 0.421], ["O", "1a", 0.9734, 0.9499, 0.6994], ["O", "1a", 0.998, 0.0534, 0.5482]], "relaxed_in": "r²SCAN", "starting_structure": "a calculated one from the Materials Project"}, "values": {"host_band_gap_eV": 4.52, "stable_charges": [1, -1], "transition_levels": [{"charges": "+1/-1", "above_valence_band_eV": 0.83, "below_conduction_band_eV": 3.69}], "formation_energy_with_fermi_level_at_valence_band_top_eV": {"+1": null, "-1": 2.54}, "formation_energy_with_fermi_level_in_mid_gap_eV": 0.28, "growth_for_these_energies": {"favours_the_defect": "most", "chemical_potentials_from_elements_at_0_K_eV": {"Mg": -4.9, "Sc": -7.99}, "in_equilibrium_with": ["the phases into which the crystal would decompose, in its place", "O₂ gas at 1000 K and 1 bar", "solid Sc₂O₃ from the Materials Project", "solid ScNbO₄ from the Materials Project", "solid Mg₄Nb₂O₉ from the Materials Project"]}}, "ground_state": {"method": "r²SCAN", "program": "our DFT code", "energy_above_hull_meV_per_atom": 12, "magnetic_order": "none"}, "notes_on_the_results": {"notes": ["Aligned by the mean electrostatic potential, HSE06's valence-band top lies 0.66 eV below r²SCAN's, and its conduction-band bottom 0.42 eV above r²SCAN's, whose gap is 3.45 eV with the supercell's settings. Unless it is said below, a deep level stays put while those edges move, so its depth changes by that edge's shift.", "The formation energies and levels are from single points in our DFT code with r²SCAN, at the same k-point, on the structures that VASP relaxed: the perfect cell's and the defect's at charges of +1 and −1, and also as the trapped hole distorts it. The elements' energies are our DFT code's too, as the chemical potentials are. The structures, the spins, the orbitals that decide which states count and the relaxation that follows a capture are VASP's. So are r²SCAN's own gap and band edges above.", "The level (+1/−1) takes more than one electron at once (negative U), and there the charge 0 lies 0.16 eV higher with its hole self-trapped (and its self-interaction taken out).", "At a charge of −1, it has 6 O at 1.99 to 2.27 Å, where Sc had 7 O at 2.02 to 2.40 Å (of which 1 O is now 2.75 Å away). At a charge of +1, it has 6 O at 1.95 to 2.42 Å, where Sc had 7 O at 2.02 to 2.40 Å (of which 1 O is now 2.49 Å away), and lies 0.3 Å off the site, and one O atom has moved 0.9 Å off its site, and two O have formed a bond of 1.50 Å.", "These energies put the crystal 12 meV per atom above its competing phases of other formulas, which is within the functional's error, so it is taken as level with them, which narrows the chemical potentials' range or fixes them.", "The following capture's numbers are only for information, and aren't settled, since one of its two states is never stable. At a charge of 0 the defect can capture an electron from the conduction-band bottom, which frees 3.85 eV. The atoms then move, by 3.0 amu^½ Å in mass-weighted distance, and give 1.29 eV to phonons, so the emission peaks at 2.56 eV. Of that relaxation, 0.17 eV is the correction for the cell's size, mostly for the ions' polarisation beyond it. The motion and its forces are only those within the cell. By the forces that set off that motion, the phonons' mean energy is 60 meV, and so the Huang–Rhys factor is 21. That makes the band 0.66 eV wide at half its height in the cold, and 0.72 eV at 300 K. The two states' parabolas cross 1.3 eV up, which is the classical barrier to capture without light. Any error in HSE06's gap passes into these energies. This capture is at the level (0/−1), 0.67 eV above the valence-band top and 3.85 eV below the conduction-band bottom. That isn't among the levels above, since the state at a charge of 0 misses being stable by 0.16 eV where it comes nearest. In that state the hole traps itself. 60% of its orbital is on one O, with 22% in all on two more O nearby. The first O's bond to Mg, of 1.99 Å, lengthens by 0.03 Å, and its 3 bonds to Sc, of 2.10 Å, lengthen by between 0.15 and 0.18 Å.", "With the Fermi level at the valence-band top, the formation energy is 1.87 eV at a charge of 0. By these runs that charge is never stable.", "O₂ is taken as no richer than at 1000 K and 1 bar, and all else is at 0 K. With the Fermi level less than 1.99 eV below the conduction-band bottom its energy is below zero, so it would form until it had pushed the Fermi level back.", "Another form of this crystal is 4 meV per atom lower, so this one may be unstable to a distortion that this supercell can't hold.", "With two or more holes, this defect may have a lower structure than the search found, since two O atoms can then bond, and not every pair was tried. So the values that this is likeliest to change aren't given, and the others are for the structures that were found."]}, "run_times": {"this_property": ["Our DFT code, r²SCAN single point (76 atoms, 16 k-points): 23 s on 16 vCPUs (AMD EPYC).", "Our DFT code, HSE06 single point with band energies (76 atoms, 9 k-points, bands at 4 k-points): 12 min on 32 vCPUs (AMD EPYC).", "Our DFT code, r²SCAN single point with band energies (76 atoms, 30 k-points, bands at 4 k-points): 50 s on 16 vCPUs (AMD EPYC).", "Our DFT code, r²SCAN DFPT Γ-point phonons, permittivity and Born charges with their ground state (76 atoms, 16 k-points, further k-points of its own for the field's response): 90 min on 16 vCPUs (AMD EPYC).", "pydefect, finite-size charge corrections, 21 runs: 3 to 11 s each on 4 vCPUs, summing to 1.8 min.", "Our DFT code, r²SCAN single point, 4 runs (228 atoms, 1 k-point): from 6.5 min to 9.1 min (both of those: charged cell) on 4 vCPUs (Intel Xeon), summing to 30 min.", "Our DFT code, r²SCAN single point with band energies (76 atoms, 30 k-points, bands at 13 k-points): 48 s on 16 vCPUs (AMD EPYC).", "Its runs, timed or not, include those on the perfect crystal, and any on an element, but not those behind its hull of competing phases."]}}